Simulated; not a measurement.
{"formula": "Ba2MgAg7", "space_group": "P-4m2", "property": "plasma frequency and Fermi velocity", "method": {"name": "r²SCAN", "program": "The DFT code and BoltzTraP2 26.3.1", "known_error": "In our tests on 28 metals, its plasma frequencies missed the measured ones by 13% in the median and were mostly too high, most of all in the magnets Fe and FeSn, at 1.7 and 2.6 times the measured."}, "notes": ["BoltzTraP2 interpolated the bands from 92 irreducible k-points. The sums over the Fermi surface are at 300 K, without spin–orbit coupling. The plasma frequency is Drude's, unscreened. All electrons are taken to have one mean free path λ, which isn't calculated. Correlations that make electrons heavier are left out."], "values": {"plasma_frequency_eV": 4.38, "rms_fermi_velocity_1e5_m_per_s": 6.8, "resistivity_times_mean_free_path_1e-16_ohm_m2": 18.9, "lowest_plasma_frequency_eV": 3.97, "highest_plasma_frequency_eV": 4.57, "resistivity_times_mean_free_path_along_best_axis_1e-16_ohm_m2": 17.5, "resistivity_times_mean_free_path_along_worst_axis_1e-16_ohm_m2": 22.5}, "structure": {"cell": {"a": 4.641, "c": 11.711}, "sites": [["Ba", "2g", 0, 0.5, 0.2608], ["Mg", "1a", 0, 0, 0], ["Ag", "1b", 0.5, 0.5, 0], ["Ag", "1c", 0.5, 0.5, 0.5], ["Ag", "1d", 0, 0, 0.5], ["Ag", "2g", 0, 0.5, 0.6314], ["Ag", "2g", 0, 0.5, 0.8662]], "relaxed_in": "r²SCAN", "starting_structure": "a calculated one from the Alexandria database"}, "ground_state": {"method": "r²SCAN", "program": "dft", "energy_above_hull_meV_per_atom": 61, "magnetic_order": "none"}, "notes_on_the_results": {"notes": ["The plasma frequency is 4.57 eV in the ab plane and 3.97 along c, with a root mean square of 4.38. On their own k-mesh, these sums have 0.40 states per eV and atom at the Fermi level.", "The resistivity times λ is 17.5 × 10⁻¹⁶ Ω m² in the ab plane and 22.5 along c, with a harmonic mean of 18.9."]}, "run_times": {"this_property": ["r²SCAN single point with band energies (10 atoms, 196 k-points, bands at 40 k-points): 49 s on 4 vCPUs (Intel Xeon).", "r²SCAN single point with band energies, 2 runs (10 atoms, 196 k-points): 28 s (bands at 92 k-points) and 67 s (bands at 320 k-points) on 16 vCPUs (Intel Xeon).", "BoltzTraP2, band interpolation and Boltzmann transport, 2 runs (10 atoms, 8 bands): 5 s (92 irreducible k-points) and 6 s (40 irreducible k-points) on 4 vCPUs (AMD EPYC).", "Together these used 29 vCPU-minutes."]}}